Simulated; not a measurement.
{"formula": "MgSnAsP", "space_group": "I2_12_12_1", "property": "point defect", "of": {"defect": "O on P's site"}, "method": {"name": "HSE06 supercell at one k-point, with the atoms held where r²SCAN+rVV10 left them after a search in PBEsol, and corrected for its size", "program": "VASP 6.6.1, with our DFT code for the band gap and the permittivities, and pydefect 0.10.1 for the correction", "known_error": "Twenty donors' levels were 0.13 eV from measured ones on average, but the eight deeper than 0.1 eV were 0.3 off and the worst 1.2."}, "notes": ["Charges from +1 to −1 were calculated, in a supercell of 48 atoms whose images lie 11.1 Å apart. There, at one mean-value k-point, away from Γ, VASP relaxed ten defect structures with PBEsol, and then, with r²SCAN+rVV10, the best at each charge that the defect held. A relaxation stops, often at its first step in the second functional, once it is predicted to gain under 4 meV more in the first or 8 meV in the second, and that gain is counted. One that runs out of steps may have up to 50 meV left. The size correction (after Kumagai and Oba) uses a static permittivity of 10.9 to 11.8 by axis.", "Only the nearest neighbours are listed, so longer bonds may be left out.", "The remaining notes are on the crystal's structure and ground state.", "The gap in r²SCAN+rVV10 is typically 20 to 30% too narrow, by our tests."], "values": {"host_band_gap_eV": 1.71, "stable_charges": [1, 0, -1], "transition_levels": [{"charges": "+1/0", "above_valence_band_eV": 0.63, "below_conduction_band_eV": 1.08}, {"charges": "0/-1", "above_valence_band_eV": 0.96, "below_conduction_band_eV": 0.75}]}, "structure": {"cell": {"a": 5.934, "b": 6.011, "c": 11.674}, "sites": [["Mg", "4c", 0, 0.25, 0.1169], ["Sn", "4c", 0, 0.25, 0.6235], ["As", "4a", 0.7562, 0, 0.25], ["P", "4b", 0.25, 0.9916, 0]], "relaxed_in": "r²SCAN+rVV10", "starting_structure": "a calculated one from the Open Quantum Materials Database"}, "ground_state": {"method": "r²SCAN+rVV10", "program": "our DFT code", "energy_above_hull_meV_per_atom": 3, "magnetic_order": "none"}, "notes_on_the_results": {"notes": ["VASP then ran HSE06 on three of the defect's structures and on the perfect cell, with the atoms held. Those are the states that were stable in r²SCAN or might become so, and the hybrid hasn't tested any other charge. The valence-band top is the perfect cell's highest level, moved by r²SCAN's step from its k-point to the true top, and the gap of 1.7 eV is HSE06's by our DFT code. These values leave out spin–orbit coupling, which narrows the ground state's gap by 0.04 eV.", "As the Fermi level rises through the gap, the defect's charge goes from +1 to 0, then −1. (+1/0) lies 0.63 eV above the valence-band top and 1.08 eV below the conduction-band bottom. (0/−1) lies 0.96 eV above the valence-band top and 0.75 eV below the conduction-band bottom.", "Counting from the valence-band top, the study from r²SCAN+rVV10's energies, in the same gap, has (+1/0) at 0.61 eV; (0/−1) at 0.93 eV.", "At a charge of +1, it has 2 Mg at 2.13 Å and 2 Sn at 2.32 Å, where P had 2 Sn at 2.53 Å and 2 Mg at 2.54 Å. At a charge of 0, with one unpaired electron and 47% of the atoms' spin on one Sn, it has 2 Mg at 1.99 to 2.02 Å and 1 Sn at 2.09 Å, where P had 2 Sn at 2.53 Å and 2 Mg at 2.54 Å (of which 1 Sn is now 3.18 Å away), and lies 0.6 Å off the site. At a charge of −1, it has 2 Mg at 1.97 to 2.00 Å and 1 Sn at 2.05 Å, where P had 2 Sn at 2.53 Å and 2 Mg at 2.54 Å (of which 1 Sn is now 3.20 Å away), and lies 0.9 Å off the site."]}, "run_times": {"this_property": ["Our DFT code, r²SCAN single point, 2 runs (8 atoms): 4 s (48 k-points) and 14 s (200 k-points) on 4 vCPUs.", "Our DFT code, r²SCAN single point with band energies, 3 runs (8 atoms): from 5 s (5×5×5 k-mesh, bands at 4 k-points) to 22 s (48 k-points, bands at 76 k-points) on 4 vCPUs, summing to 41 s.", "Our DFT code, HSE06 single point with band energies (8 atoms, 75 k-points, bands at 3 k-points): 69 s on 16 vCPUs (AMD EPYC).", "Our DFT code, r²SCAN DFPT Γ-point phonons, permittivity and Born charges with their ground state (8 atoms, 135 k-points, 540-point k-mesh for the density and further k-points of its own for the field's response): 82 s on 16 vCPUs (AMD EPYC).", "pydefect, finite-size charge corrections, 11 runs: 2 to 3 s each on 4 vCPUs, summing to 23 s.", "Its runs, timed or not, include those on the perfect crystal, and the semilocal search for the defect's structures."]}}